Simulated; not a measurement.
{"formula": "Ca2Ir2ZnGe3", "space_group": "Cm", "property": "band gap", "method": {"name": "HSE06, without phonons or spin–orbit coupling", "program": "dft", "known_error": "In our tests HSE06 closed several narrow gaps, of up to 0.3 eV, and an optical one of 0.75 eV. A zero can also be false where the real crystal has a lower symmetry."}, "structure": {"cell": {"a": 10.528, "b": 4.149, "c": 6.93, "beta": 90.76}, "sites": [["Ca", "2a", 0, 0, 0], ["Ca", "2a", 0.1368, 0, 0.5028], ["Ir", "2a", 0.2774, 0, 0.9947], ["Ir", "2a", 0.8582, 0, 0.5193], ["Zn", "2a", 0.417, 0, 0.3056], ["Ge", "2a", 0.4177, 0, 0.6953], ["Ge", "2a", 0.7152, 0, 0.8103], ["Ge", "2a", 0.7326, 0, 0.2075]], "relaxed_in": "r²SCAN", "starting_structure": "a calculated one from the Open Quantum Materials Database"}, "values": {"band_gap_eV": 0.0, "band_gap_with_spin_orbit_eV": null}, "ground_state": {"method": "r²SCAN", "program": "dft", "energy_above_hull_meV_per_atom": 109, "band_gap_eV": 0.0, "band_gap_with_spin_orbit_eV": 0.0, "magnetic_order": "none"}, "notes_on_the_results": {"notes": ["HSE06 with spin–orbit coupling wasn't run, since so plain a metal would have no gap with it either."]}, "run_times": {"this_property": ["HSE06 single point with band energies (8 atoms, 108 k-points, bands at 7 k-points): 32 s on 16 vCPUs (AMD EPYC)."]}}